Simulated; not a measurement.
{"title": "Infrared bands before and after a step. First ligand exchange, on Si(100)-(2×1), with one OH and one H on each dimer, and every OH on the same side of the row: SiMe₃(NMe₂) binds at O–H and loses NMe₂ as HNMe₂", "sort": "first ligand exchange", "process": "Steps of this sort occur in an inhibitor's adsorption for area-selective deposition. These molecules and this surface are one of many combinations that were calculated for comparison, and need not be a working process.", "equation": "O–H* + SiMe₃(NMe₂) → O–SiMe₃* + HNMe₂", "notation": "A star marks what is bound to the surface. Me is methyl and NMe₂ is dimethylamido.", "surface": "Si(100)-(2×1), with one OH and one H on each dimer, and every OH on the same side of the row", "molecules": ["SiMe₃(NMe₂), (dimethylamino)trimethylsilane (DMATMS)", "HNMe₂, dimethylamine"], "series": [{"series": "on several surfaces: SiMe₃(NMe₂) binds at X–H and loses NMe₂ as HNMe₂", "what_changes": "the surface", "here": "Si(100)-(2×1), with one OH and one H on each dimer, and every OH on the same side of the row"}, {"series": "on Si(100)-(2×1), with one OH and one H on each dimer, and every OH on the same side of the row: a precursor of Si binds at O–H and loses NMe₂ as HNMe₂", "what_changes": "the rest of the precursor", "here": "SiMe₃(NMe₂)"}], "method": {"structures": "The slab was cut from the bulk crystal, with 7 atomic layers and an H-capped back. The lowest 2 layers and their H are held. The best arrangements from annealing with the learned potential PET-MAD-S were at most 0.01 eV lower in DFT. The cell has r²SCAN+rVV10's own lattice constants. A learned potential (or in a few steps a rule) proposed the step's product, and r²SCAN+rVV10 in our DFT code relaxed it and the surface before the step. Lower forms may exist. The periodic cell is 10.87 by 10.87 Å at 90°, with about 10 Å of vacuum along z. For this record each method relaxed all but the 32 held atoms again, in that same cell, by our quasi-Newton optimiser on VASP's forces, to 0.015 eV/Å unless a doubt says otherwise.", "dft": "Plane-wave PAW DFT in VASP 6.6.1, with a cutoff of 520 eV, a 2×2 mesh of k-points shifted from Γ by 0.5 and 0.5 of a step, Gaussian smearing of 0.01 eV, a dipole correction, and no spin unless a note says so. A value is r²SCAN+rVV10's unless it names another method.", "vibrations": "Each method's force constants are from central differences of its forces, at ±0.03 Å, or ±0.015 Å for an H on C, N, O, F or another H. Only the atoms whose positions are listed move: the added and the reacting groups, some other groups whose bond to H the step stretches, shortens or turns, and some of the atoms that hold them. The others are held in place, and atoms that a translation of the slab relates share their constants.", "bands": "A band gathers nearby modes with one assignment, and gives their summed intensity and their mean wavenumber, weighted by the intensities of r²SCAN+rVV10's modes. Another method's modes, and those with every moving H replaced by D, are matched by overlap, and left out where that is poor. Modes under 300 cm⁻¹ aren't given, nor the slab's own, nor most that are dark because like groups move out of phase. A band's coupling is the kinetic energy that the held neighbours would have as free masses, as a share of its own. It's stated from 4%, where the band is less sure, and the band is left out from 8%, or from 30% for a ligand's own motion. Some that are given still lie among the slab's own phonons, and would mix with them.", "assignments": "Our code makes the assignments, by each bond's share of the potential energy and the bends' kinetic energies. Shares are rough for bends, and for bonds in a ring or a bridge, so a name with a share under half is unsure too. “On” lists a group's bonded neighbours, and a dash says nothing of a bond's order. Symmetric and antisymmetric compare a bridge's bonds to like atoms, and otherwise the like bonds of the atom that is named first. A force constant is the Cartesian one between the bond's two atoms, along the bond, and not a valence one.", "intensities": "An intensity is the usual double-harmonic one, per mole of cells, for only the named directions of the field. The normal one is from the slope of the whole cell's dipole, so it includes the slab's screening, and is that for a field in the vacuum. That slope is found from the forces in fields of ±0.1 V/Å. The in-plane one sums both directions, from PBEsol's Born charges by perturbation theory, with no dipole correction. These are rough on so few k-points, and what their sum misses zero by is taken off the slab's own heavy atoms. ", "anharmonicity": "“With anharmonicity” is an estimate for stretches of H, which takes each bond as a Morse oscillator whose exponent is from DFT's forces at ±0.06 Å, with one exponent for all of a carbon's H. It's rough for hydrogen-bonded groups."}, "known_errors": ["Against 31 measured bands of groups on semiconductors, r²SCAN+rVV10's wavenumbers (with anharmonicity for stretches of H, and otherwise harmonic) are a median 0.6% off, or 12 cm⁻¹, with 12 too high. 30 are within 6%, and the worst is 7% off. Of 23 differences of 20 cm⁻¹ or more between like bands, 23 have the right sign, and their median error is 30%. That passed our marks, which were a median of 2.5%, nine in ten within 6%, four signs in five, and differences to 50%.", "Intensities weren't checked on surfaces. In 21 measured bands of 8 small gases, r²SCAN+rVV10's are a median 18% off, and lie between 0.7 and 1.6 times the measured ones, which are themselves unsure by 10 to 20%.", "On 10 structures, letting one more shell of atoms move moved the bands above 1200 cm⁻¹ by a median of under 0.1% (at most 0.9%), and moved or split the lower ones by a median 0.7% (at most 7.4%). The former's intensities of over 10 km/mol changed by a median of under 1% (at most 87%).", "On 10 structures, a cutoff of 800 eV with finer grids (or on a metal a finer k-mesh and semicore shells) moved the bands above 1200 cm⁻¹ by a median 0.4% (at most 0.9%), and moved or split the lower ones by a median 0.2% (at most 2.1%). The former's intensities of over 10 km/mol changed by a median 3% (at most 25%).", "Wavenumbers are unscaled, and are for this one structure at rest, with its periodic images moving in phase. Overtones, Fermi resonances, line widths, temperature, other conformers and sites, and coupling to groups that are held are all left out."], "before_the_step": {"moving_atoms": "SiHO", "modes_given": "3 of 9", "bands": [{"assignment": "O–H stretch of OH on Si", "at": "O83", "modes": 1, "harmonic_per_cm": {"r²SCAN+rVV10": 3785, "rev-vdW-DF2": 3651, "PBEsol": 3676}, "with_anharmonicity_per_cm": 3596, "harmonic_with_D_per_cm": 2756, "bond_Å": {"r²SCAN+rVV10": 0.963, "rev-vdW-DF2": 0.974, "PBEsol": 0.974}, "force_constant_eV_per_Å2": 49.2}, {"assignment": "bend of OH on Si", "at": "O83", "share_percent": 73, "modes": 1, "harmonic_per_cm": {"r²SCAN+rVV10": 902, "rev-vdW-DF2": 881, "PBEsol": 876}, "harmonic_with_D_per_cm": 663}, {"assignment": "Si–O stretch of OH on Si", "at": "O83", "modes": 1, "harmonic_per_cm": {"r²SCAN+rVV10": 811, "rev-vdW-DF2": 776, "PBEsol": 790}, "harmonic_with_D_per_cm": 820, "bond_Å": {"r²SCAN+rVV10": 1.667, "rev-vdW-DF2": 1.685, "PBEsol": 1.677}, "force_constant_eV_per_Å2": 23.4}], "agreement": "rev-vdW-DF2's wavenumbers lie a mean 3.4% below r²SCAN+rVV10's, and it agrees on the order of 1 of 1 pair of bands 20 to 200 cm⁻¹ apart. PBEsol's wavenumbers lie a mean 2.8% below r²SCAN+rVV10's, and it agrees on the order of 1 of 1 pair of bands 20 to 200 cm⁻¹ apart.", "positions_Å": "Si56 0.50 2.21 13.69; O83 -0.03 2.59 15.22; H84 0.51 3.22 15.71"}, "after_the_step": {"moving_atoms": "Si₂C₃H₉O", "modes_given": "29 of 45", "bands": [{"assignment": "antisymmetric C–H stretch of CH₃ on Si", "at": "C86 C90 C94", "modes": 6, "harmonic_per_cm": {"r²SCAN+rVV10": 3096, "rev-vdW-DF2": 3005, "PBEsol": 3035}, "range_per_cm": [3088, 3108], "with_anharmonicity_per_cm": 2968, "harmonic_with_D_per_cm": 2289, "normal_intensity_km_per_mol": {"r²SCAN+rVV10": 17, "rev-vdW-DF2": 15, "PBEsol": 7.9}, "in_plane_intensity_km_per_mol": {"PBEsol": 22}, "bond_Å": {"r²SCAN+rVV10": 1.094, "rev-vdW-DF2": 1.103, "PBEsol": 1.104}, "force_constant_eV_per_Å2": 30.1}, {"assignment": "symmetric C–H stretch of CH₃ on Si", "at": "C86 C90 C94", "modes": 3, "harmonic_per_cm": {"r²SCAN+rVV10": 3012, "rev-vdW-DF2": 2929, "PBEsol": 2945}, "range_per_cm": [3008, 3015], "with_anharmonicity_per_cm": 2885, "harmonic_with_D_per_cm": 2164, "normal_intensity_km_per_mol": {"r²SCAN+rVV10": 2.7, "rev-vdW-DF2": 3.0, "PBEsol": 3.3}, "in_plane_intensity_km_per_mol": {"PBEsol": 12}, "bond_Å": {"r²SCAN+rVV10": 1.094, "rev-vdW-DF2": 1.103, "PBEsol": 1.104}, "force_constant_eV_per_Å2": 30.1}, {"assignment": "antisymmetric deformation of CH₃ on Si", "at": "C86 C90 C94", "modes": 6, "harmonic_per_cm": {"r²SCAN+rVV10": 1445, "rev-vdW-DF2": 1408, "PBEsol": 1384}, "range_per_cm": [1426, 1454], "harmonic_with_D_per_cm": 1043, "normal_intensity_km_per_mol": {"r²SCAN+rVV10": 7.0, "rev-vdW-DF2": 6.4, "PBEsol": 7.3}, "in_plane_intensity_km_per_mol": {"PBEsol": 21}}, {"assignment": "umbrella of CH₃ on Si", "at": "C86 C90 C94", "modes": 3, "harmonic_per_cm": {"r²SCAN+rVV10": 1263, "rev-vdW-DF2": 1238, "PBEsol": 1209}, "range_per_cm": [1261, 1270], "harmonic_with_D_per_cm": 1009, "normal_intensity_km_per_mol": {"r²SCAN+rVV10": 18, "rev-vdW-DF2": 15, "PBEsol": 19}, "in_plane_intensity_km_per_mol": {"PBEsol": 110}}, {"assignment": "antisymmetric Si–O stretch of O on two Si", "at": "O83", "modes": 1, "harmonic_per_cm": {"r²SCAN+rVV10": 1034, "rev-vdW-DF2": 984, "PBEsol": 1002}, "harmonic_with_D_per_cm": 1034, "bond_Å": {"r²SCAN+rVV10": 1.65, "rev-vdW-DF2": 1.667, "PBEsol": 1.661}, "force_constant_eV_per_Å2": 22.9}, {"assignment": "rock of CH₃ on Si", "at": "C86 C90 C94", "share_percent": 78, "modes": 3, "harmonic_per_cm": {"r²SCAN+rVV10": 857, "rev-vdW-DF2": 842, "PBEsol": 831}, "range_per_cm": [855, 860], "harmonic_with_D_per_cm": 743, "normal_intensity_km_per_mol": {"r²SCAN+rVV10": 67, "rev-vdW-DF2": 61, "PBEsol": 65}, "in_plane_intensity_km_per_mol": {"PBEsol": 320}}, {"assignment": "rock of CH₃ on Si", "at": "C86 C90 C94", "share_percent": 57, "mixed_with": "antisymmetric Si–C stretch of CH₃ on Si (33%)", "modes": 2, "harmonic_per_cm": {"r²SCAN+rVV10": 755, "rev-vdW-DF2": 744, "PBEsol": 736}, "harmonic_with_D_per_cm": 621, "normal_intensity_km_per_mol": {"r²SCAN+rVV10": 1.9, "rev-vdW-DF2": 1.6, "PBEsol": 0.7}, "in_plane_intensity_km_per_mol": {"PBEsol": 58}}, {"assignment": "rock of CH₃ on Si", "at": "C86 C90 C94", "share_percent": 67, "mixed_with": "antisymmetric Si–C stretch of CH₃ on Si (30%)", "modes": 3, "harmonic_per_cm": {"r²SCAN+rVV10": 684, "rev-vdW-DF2": 673, "PBEsol": 663}, "range_per_cm": [664, 688], "harmonic_with_D_per_cm": 543, "normal_intensity_km_per_mol": {"r²SCAN+rVV10": 0.2, "rev-vdW-DF2": 0.5, "PBEsol": 0.2}, "in_plane_intensity_km_per_mol": {"PBEsol": 0.1}}, {"assignment": "symmetric Si–C stretch of CH₃ on Si", "at": "C86 C90 C94", "share_percent": 61, "mixed_with": "symmetric Si–O stretch of O on two Si (26%)", "modes": 1, "harmonic_per_cm": {"r²SCAN+rVV10": 652, "rev-vdW-DF2": 633, "PBEsol": 638}, "harmonic_with_D_per_cm": 580, "normal_intensity_km_per_mol": {"r²SCAN+rVV10": 0.7, "rev-vdW-DF2": 1.3, "PBEsol": 0.8}, "in_plane_intensity_km_per_mol": {"PBEsol": 2.8}, "bond_Å": {"r²SCAN+rVV10": 1.86, "rev-vdW-DF2": 1.872, "PBEsol": 1.866}, "force_constant_eV_per_Å2": 15.3}, {"assignment": "symmetric Si–O stretch of O on two Si", "at": "O83", "share_percent": 57, "mixed_with": "symmetric Si–C stretch of CH₃ on Si (34%)", "modes": 1, "harmonic_per_cm": {"r²SCAN+rVV10": 555, "rev-vdW-DF2": 535, "PBEsol": 537}, "harmonic_with_D_per_cm": 518, "normal_intensity_km_per_mol": {"r²SCAN+rVV10": 0.4, "rev-vdW-DF2": 0.2, "PBEsol": 0.3}, "bond_Å": {"r²SCAN+rVV10": 1.652, "rev-vdW-DF2": 1.669, "PBEsol": 1.664}, "force_constant_eV_per_Å2": 22.3}], "agreement": "rev-vdW-DF2's wavenumbers lie a mean 2.6% below r²SCAN+rVV10's, and it agrees on the order of 11 of 11 pairs of bands 20 to 200 cm⁻¹ apart. PBEsol's wavenumbers lie a mean 3.0% below r²SCAN+rVV10's, and it agrees on the order of 11 of 11 pairs of bands 20 to 200 cm⁻¹ apart.", "positions_Å": "Si56 0.47 2.18 13.71; O83 -0.11 2.45 15.22; Si85 0.21 3.06 16.74; C86 -0.98 2.17 17.86; H87 -0.80 1.08 17.86; H88 -0.88 2.50 18.90; H89 -2.01 2.35 17.56; C90 1.97 2.68 17.19; H91 2.21 3.08 18.18; H92 2.67 3.15 16.48; H93 2.17 1.61 17.20; C94 -0.12 4.88 16.74; H95 0.52 5.39 16.01; H96 0.09 5.32 17.72; H97 -1.16 5.09 16.49"}, "difference_spectrum": {"about": "r²SCAN+rVV10's harmonic spectrum of the moving groups alone, after the step less before, for a field along the normal, with Gaussian lines 20 cm⁻¹ wide at half height. These are its largest peaks above 970 cm⁻¹ that come from the bands given, each as the km/mol of one line of the same height. A band that only shifts makes a loss beside a gain, though one of the two can be too low or too weak to be listed. Gases aren't included. Nor are any groups that were held, whose intensities can change by as much or more, as an adsorbate screens or turns them.", "peaks": [{"per_cm": 3785, "mostly": "O–H stretch of OH on Si"}, {"per_cm": 3097, "mostly": "antisymmetric C–H stretch of CH₃ on Si"}, {"per_cm": 3014, "gain": 2.7, "mostly": "symmetric C–H stretch of CH₃ on Si"}, {"per_cm": 1448, "gain": 5.5, "mostly": "antisymmetric deformation of CH₃ on Si"}, {"per_cm": 1267, "mostly": "umbrella of CH₃ on Si"}, {"per_cm": 1034, "mostly": "antisymmetric Si–O stretch of O on two Si"}], "held_groups": "By PBEsol's forces in fields of ±0.1 V/Å, and with each bond as a local mode, the held bonds' stretches' summed normal intensity goes from 51 to 47 km/mol for 3 O–H and from 57 to 54 km/mol for 4 Si–H."}, "run_times": ["r²SCAN+rVV10 relaxation in VASP, after a rough warm-up in PBEsol, 2 runs (84 to 96 atoms): 251 to 269 s each on 32 vCPUs (AMD EPYC, Intel Xeon).", "r²SCAN+rVV10 force constants and dipole derivatives by finite differences in VASP, after a rough warm-up in PBEsol, 6 runs (84 to 96 atoms): 1,302 to 4,657 s each on 32 vCPUs (AMD EPYC).", "r²SCAN+rVV10 forces in two fields along the normal in VASP, after a rough warm-up in PBEsol, 2 runs (84 to 96 atoms): 486 to 548 s each on 32 vCPUs (AMD EPYC).", "rev-vdW-DF2 relaxation in VASP, after a rough warm-up in PBEsol, 2 runs (84 to 96 atoms): 1,194 to 2,258 s each on 16 vCPUs (AMD EPYC).", "rev-vdW-DF2 force constants and dipole derivatives by finite differences in VASP, after a rough warm-up in PBEsol, 4 runs (84 to 96 atoms): 896 to 9,284 s each on 16 vCPUs (AMD EPYC, Intel Xeon).", "rev-vdW-DF2 forces in two fields along the normal in VASP, after a rough warm-up in PBEsol, 2 runs (84 to 96 atoms): 386 to 845 s each on 16 vCPUs (AMD EPYC).", "PBEsol relaxation in VASP, after a rough warm-up in PBEsol, 2 runs (84 to 96 atoms): 267 to 967 s each on 16 vCPUs (AMD EPYC, Intel Xeon).", "PBEsol force constants and dipole derivatives by finite differences in VASP, after a rough warm-up in PBEsol, 4 runs (84 to 96 atoms): 670 to 3,331 s each on 16 vCPUs (AMD EPYC, Intel Xeon).", "PBEsol Born charges by perturbation theory in VASP, after a rough warm-up in PBEsol, 2 runs (84 to 96 atoms): 1,603 to 2,509 s each on 16 vCPUs (AMD EPYC).", "PBEsol forces in two fields along the normal in VASP, after a rough warm-up in PBEsol, 2 runs (84 to 96 atoms): 307 to 435 s each on 16 vCPUs (AMD EPYC)."]}